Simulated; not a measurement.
{"series": "Ions by the loss of Cp from TiCp2Meₙ, in the gas", "what_changes": "the number of Me ligands, n", "about": "These values are gathered from the members' own records, and the series may have further members that aren't given here. A pair of members is compared in the methods that have both. The methods disagree on it if two put it in opposite orders, each by more than any stated margin, and it's otherwise too close to tell if one is within that margin. Signs are counted likewise. A percentage is null where the mean size is within the margin. Agreement between methods doesn't show that they're right.", "quantities": [{"quantity": "the threshold at 0 K of dissociative attachment, with the electron on what is lost, in eV", "methods_and_checks": ["A threshold is the least energy that an electron has to bring for the parts at rest, with no barrier or resonance calculated, and a negative one means that the step gives out energy. Single points in PySCF, in a triple-zeta basis with diffuse functions (quadruple zeta for CCSD(T)), on ωB97X-D3(BJ) structures, with a shared spin–orbit shift and, unless the value is vertical, zero-point energy. A member may never have been made. Each ion has the lowest form that any start reached. Other isomers weren't searched for, and may lie lower. Thresholds of attachment aren't checked against measurements."], "members": [{"member": "e⁻ + TiCp2 → TiCp + Cp⁻", "note": "The doublet of TiCp lies too close to its quartet to be sure of its spin.", "ωB97M-V": 3.09, "PBE0-D3(BJ)": 3.0, "r²SCAN-D4": 2.99, "B2GP-PLYP-D3(BJ)": 3.06}, {"member": "e⁻ + TiCp2Me → TiCpMe + Cp⁻", "ωB97M-V": 2.12, "PBE0-D3(BJ)": 2.15, "r²SCAN-D4": 2.25, "B2GP-PLYP-D3(BJ)": 2.28}, {"member": "e⁻ + TiCp2Me2 → TiCpMe2 + Cp⁻", "ωB97M-V": 1.28, "PBE0-D3(BJ)": 1.35, "r²SCAN-D4": 1.5, "B2GP-PLYP-D3(BJ)": 1.77}], "agreement": {"margin": 0.05, "all methods": {"on_each_member's_sign": {"agree": 3, "disagree": 0}, "on_each_pair's_order": {"agree": 3, "disagree": 0}}, "PBE0-D3(BJ) against ωB97M-V": {"on_each_member's_sign": {"agree": 3, "disagree": 0}, "on_each_pair's_order": {"agree": 3, "disagree": 0}, "mean_difference": 0.00333, "mean_absolute_difference_as_percent_of_the_mean_size": 2.9, "mean_absolute_difference_in_changes_between_members_as_percent_of_their_mean_size": 8.8}, "r²SCAN-D4 against ωB97M-V": {"on_each_member's_sign": {"agree": 3, "disagree": 0}, "on_each_pair's_order": {"agree": 3, "disagree": 0}, "mean_difference": 0.0833, "mean_absolute_difference_as_percent_of_the_mean_size": 6.9, "mean_absolute_difference_in_changes_between_members_as_percent_of_their_mean_size": 17.7}, "B2GP-PLYP-D3(BJ) against ωB97M-V": {"on_each_member's_sign": {"agree": 3, "disagree": 0}, "on_each_pair's_order": {"agree": 3, "disagree": 0}, "mean_difference": 0.207, "mean_absolute_difference_as_percent_of_the_mean_size": 10.5, "mean_absolute_difference_in_changes_between_members_as_percent_of_their_mean_size": 28.7}}}, {"quantity": "the threshold at 0 K of dissociative ionisation, in eV", "methods_and_checks": ["A threshold is the least energy that an electron has to bring for the parts at rest, with no barrier or resonance calculated, and a negative one means that the step gives out energy. Single points in PySCF, in a triple-zeta basis with diffuse functions (quadruple zeta for CCSD(T)), on ωB97X-D3(BJ) structures, with a shared spin–orbit shift and, unless the value is vertical, zero-point energy. A member may never have been made. Each ion has the lowest form that any start reached. Other isomers weren't searched for, and may lie lower. The check that follows covers only the members that are marked as within it. On 16 measured thresholds of dissociative ionisation (of halomethanes, three hydrides and three carbonyls), ωB97M-V is off by a mean of 0.25 eV (2.1%), which passes the limit of 3% that was set beforehand, as do its trends."], "members": [{"member": "e⁻ + TiCp2 → TiCp⁺ + Cp + 2 e⁻", "ωB97M-V": 10.28, "PBE0-D3(BJ)": 10.23, "r²SCAN-D4": 10.21, "B2GP-PLYP-D3(BJ)": 10.42}, {"member": "e⁻ + TiCp2Me → TiCpMe⁺ + Cp + 2 e⁻", "ωB97M-V": 10.11, "PBE0-D3(BJ)": 10.03, "r²SCAN-D4": 10.05, "B2GP-PLYP-D3(BJ)": 10.32}, {"member": "e⁻ + TiCp2Me2 → TiCpMe2⁺ + Cp + 2 e⁻", "ωB97M-V": 9.83, "PBE0-D3(BJ)": 9.71, "r²SCAN-D4": 9.64, "B2GP-PLYP-D3(BJ)": 10.11}], "agreement": {"margin": 0.05, "all methods": {"on_each_member's_sign": {"agree": 3, "disagree": 0}, "on_each_pair's_order": {"agree": 3, "disagree": 0}}, "PBE0-D3(BJ) against ωB97M-V": {"on_each_member's_sign": {"agree": 3, "disagree": 0}, "on_each_pair's_order": {"agree": 3, "disagree": 0}, "mean_difference": -0.0833, "mean_absolute_difference_as_percent_of_the_mean_size": 0.8, "mean_absolute_difference_in_changes_between_members_as_percent_of_their_mean_size": 15.6}, "r²SCAN-D4 against ωB97M-V": {"on_each_member's_sign": {"agree": 3, "disagree": 0}, "on_each_pair's_order": {"agree": 3, "disagree": 0}, "mean_difference": -0.107, "mean_absolute_difference_as_percent_of_the_mean_size": 1.1, "mean_absolute_difference_in_changes_between_members_as_percent_of_their_mean_size": 28.9}, "B2GP-PLYP-D3(BJ) against ωB97M-V": {"on_each_member's_sign": {"agree": 3, "disagree": 0}, "on_each_pair's_order": {"agree": 3, "disagree": 0}, "mean_difference": 0.21, "mean_absolute_difference_as_percent_of_the_mean_size": 2.1, "mean_absolute_difference_in_changes_between_members_as_percent_of_their_mean_size": 31.1}}}, {"quantity": "the threshold at 0 K of dissociative attachment, with the electron on what remains, in eV", "methods_and_checks": ["A threshold is the least energy that an electron has to bring for the parts at rest, with no barrier or resonance calculated, and a negative one means that the step gives out energy. Single points in PySCF, in a triple-zeta basis with diffuse functions (quadruple zeta for CCSD(T)), on ωB97X-D3(BJ) structures, with a shared spin–orbit shift and, unless the value is vertical, zero-point energy. A member may never have been made. Each ion has the lowest form that any start reached. Other isomers weren't searched for, and may lie lower. Thresholds of attachment aren't checked against measurements."], "members": [{"member": "e⁻ + TiCp2 → TiCp⁻ + Cp", "note": "The methods disagree on the spin of TiCp⁻: the quintet is lower in PBE0-D3(BJ) and r²SCAN-D4, by up to 0.15 eV. The relaxed TiCp⁻ is taken as the triplet in every method. In r²SCAN-D4, TiCp⁻ slid away from the electronic state that it started in.", "ωB97M-V": 4.33, "PBE0-D3(BJ)": 4.4, "r²SCAN-D4": 4.3, "B2GP-PLYP-D3(BJ)": 4.46}, {"member": "e⁻ + TiCp2Me → TiCpMe⁻ + Cp", "note": "The doublet of TiCpMe⁻ lies too close to its quartet to be sure of its spin.", "ωB97M-V": 3.77, "PBE0-D3(BJ)": 3.55, "r²SCAN-D4": 3.48, "B2GP-PLYP-D3(BJ)": 3.91}, {"member": "e⁻ + TiCp2Me2 → TiCpMe2⁻ + Cp", "ωB97M-V": 2.43, "PBE0-D3(BJ)": 2.49, "r²SCAN-D4": 2.6, "B2GP-PLYP-D3(BJ)": 3.12}], "agreement": {"margin": 0.05, "all methods": {"on_each_member's_sign": {"agree": 3, "disagree": 0}, "on_each_pair's_order": {"agree": 3, "disagree": 0}}, "PBE0-D3(BJ) against ωB97M-V": {"on_each_member's_sign": {"agree": 3, "disagree": 0}, "on_each_pair's_order": {"agree": 3, "disagree": 0}, "mean_difference": -0.03, "mean_absolute_difference_as_percent_of_the_mean_size": 3.3, "mean_absolute_difference_in_changes_between_members_as_percent_of_their_mean_size": 15.3}, "r²SCAN-D4 against ωB97M-V": {"on_each_member's_sign": {"agree": 3, "disagree": 0}, "on_each_pair's_order": {"agree": 3, "disagree": 0}, "mean_difference": -0.05, "mean_absolute_difference_as_percent_of_the_mean_size": 4.7, "mean_absolute_difference_in_changes_between_members_as_percent_of_their_mean_size": 24.2}, "B2GP-PLYP-D3(BJ) against ωB97M-V": {"on_each_member's_sign": {"agree": 3, "disagree": 0}, "on_each_pair's_order": {"agree": 3, "disagree": 0}, "mean_difference": 0.32, "mean_absolute_difference_as_percent_of_the_mean_size": 9.1, "mean_absolute_difference_in_changes_between_members_as_percent_of_their_mean_size": 29.5}}}]}